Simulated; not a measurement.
{"formula": "KMo2O2(PO4)(P2O7)", "space_group": "C2/c", "property": "band gap and magnetic moments under pressure", "method": {"name": "r²SCAN+U (U = 2.7 eV on Mo), from cells of slightly less and more volume with the shape and atoms relaxed, at 0 K", "program": "dft", "known_error": "In our tests of r²SCAN on nine mostly stiff crystals without moments, the gap's dE/d ln V was on average 1.0 eV from the measured one and its dE/dP 7 meV per GPa, though a soft crystal's error per GPa can be many times that, and those tests say nothing of a magnet's slopes."}, "notes": ["The remaining notes are on the crystal's structure and ground state.", "The gap in r²SCAN+U may be too narrow, but a U on Mo or W can also open a gap in a crystal that is really a metal.", "r²SCAN+U can choose the wrong magnetic order, or give one to a crystal that really has none.", "A U can give moments to a compound with one d electron that really has none, as it does the metal SrVO₃, and VO₂, whose ions really pair."], "caution": "The crystal's structure or ground state is in some doubt; see the notes after the results.", "structure": {"cell": {"a": 10.799, "b": 14.078, "c": 8.886, "beta": 126.53}, "sites": [["K", "4c", 0.25, 0.25, 0], ["Mo", "8f", 0.2453, 0.0804, 0.671], ["P", "4e", 0, 0.9892, 0.25], ["P", "8f", 0.0572, 0.2955, 0.4391], ["O", "4e", 0, 0.2393, 0.25], ["O", "8f", 0.0522, 0.0515, 0.4188], ["O", "8f", 0.0872, 0.3429, 0.0986], ["O", "8f", 0.1255, 0.2258, 0.5965], ["O", "8f", 0.1337, 0.0746, 0.7926], ["O", "8f", 0.1713, 0.3701, 0.4655], ["O", "8f", 0.1748, 0.4732, 0.7698]], "relaxed_in": "r²SCAN+U (U = 2.7 eV on Mo)", "starting_structure": "a measured one from the Crystallography Open Database"}, "values": {"gap_slope_with_pressure_meV_per_GPa": 31.6, "gap_slope_with_log_volume_eV": -1.01, "least_direct_gap_slope_with_log_volume_eV": -1.02, "log_moment_slope_with_log_volume": 0.09, "hydrostatic_bulk_modulus_GPa": 31.8}, "ground_state": {"method": "r²SCAN+U", "program": "dft", "energy_above_hull_meV_per_atom": 0, "band_gap_eV": 2.68, "magnetic_order": "ferromagnetic", "kind_of_order_is_decided_in_this_method": false}, "notes_on_the_results": {"notes": ["With 2% less and more volume (steps of 0.02 in ln V), and the shape and atoms relaxed, in the same magnetic order, the pressure changes by +0.68 and −0.60 GPa, which is a bulk modulus of 31.8 GPa. Each 1% of volume changes a by −0.05%, b by 0.66% and c by 0.26%, and the angles too.", "The r²SCAN+U gap changes by +18 meV when squeezed and by −22 meV when stretched, so dE/d ln V is −1.01 eV and dE/dP is 31.6 meV per GPa.", "The least direct gap changes by +18 meV when squeezed and by −23 meV when stretched, so its dE/d ln V is −1.02 eV and its dE/dP is 32.2 meV per GPa.", "The integral of the spin density's size, which is 0.14 μB per atom, changes by −0.17% when squeezed and by +0.18% when stretched, so d ln m/d ln V is 0.09. The net moment doesn't change.", "The remaining notes are on the crystal's structure and ground state.", "The magnetic order is undecided, since the lowest states are too close to rank with confidence.", "The gap depends on the order: in r²SCAN+U and on the same k-points, another state, with opposed spins and no net moment, has a gap that is 0.13 eV wider."]}, "run_times": {"this_property": ["r²SCAN+U relaxation in a fixed cell, 7 runs (38 atoms, 72 k-points, spin-polarised): from 56 s (3 steps) to 2.1 min (6 steps) on 16 vCPUs, summing to 10 min.", "r²SCAN+U single point with band energies, 3 runs (38 atoms, 72 k-points, bands at 38 k-points, spin-polarised): 47 s to 2.2 min each on 16 vCPUs, summing to 3.8 min.", "Together these used 3.8 vCPU-hours."]}}